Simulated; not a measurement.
{"formula": "Ba4SnTeBr2", "space_group": "P2/m", "property": "relaxed structure and formation energy", "method": {"name": "r²SCAN+rVV10", "program": "dft"}, "notes": ["A learned potential took the relaxation's first steps, and DFT finished it. No distortion of lower symmetry was looked for, except any that an order of spins or orbitals brings, so the crystal may be unstable against one.", "The values with spin–orbit coupling rest on a further run, with no atom moved. All the others leave it out.", "The hull is built from a list of measured and predicted phases of these elements, in the same method. Most of those were relaxed by a learned potential and then loosely by DFT, which in a few left the potential's cell as it was.", "A label such as Ba1 counts that element's sites, in the structure's order.", "Our list of phases has no other structure of this formula, so none was compared."], "caution": "Some of these results are doubtful; see the notes after them.", "values": {"formation_energy_eV_per_atom": -1.731, "energy_above_hull_meV_per_atom": 51, "cohesive_energy_eV_per_atom": 3.96, "band_gap_eV": 0.0, "states_at_fermi_level_per_eV_per_atom": 0.17, "unenhanced_sommerfeld_coefficient_mJ_per_K2_per_mol_of_atoms": 0.4, "density_g_per_cm3": 4.78, "volume_Å3_per_atom": 41.46, "magnetic_order": "none", "formation_energy_with_spin_orbit_eV_per_atom": -1.73, "band_gap_with_spin_orbit_eV": 0.0, "states_at_fermi_level_with_spin_orbit_per_eV_per_atom": 0.17, "dimensions_of_bonding": 3, "is_polar": false, "nearest_neighbours_Å": {"Ba–Sn": 3.35, "Ba–Br": 3.45, "Ba–Te": 3.47}, "neighbours": {"Ba1": "1 Sn at 3.35 Å, 2 Te at 3.47 Å and 3 Br (2 at 3.47 and 1 at 3.58 Å)", "Ba2": "2 Sn at 3.40 Å, 3 Br (1 at 3.45 and 2 at 3.53 Å) and 1 Te at 3.48 Å", "Sn": "6 Ba (2 at 3.35 and 4 at 3.40 Å) [octahedron, angles 85 to 95°]", "Te": "6 Ba (4 at 3.47 and 2 at 3.48 Å)", "Br1": "6 Ba (2 at 3.45 and 4 at 3.47 Å)", "Br2": "6 Ba (4 at 3.53 and 2 at 3.58 Å)"}, "lowest_mixture_of_other_formulas": [{"formula": "BaBr2", "space_group": "Pnma", "share_of_atoms": 0.375, "formation_energy_eV_per_atom": -2.556, "structure_is_from": "the Materials Project"}, {"formula": "Ba2Sn", "space_group": "Pnma", "share_of_atoms": 0.375, "formation_energy_eV_per_atom": -0.788, "structure_is_from": "the Materials Project"}, {"formula": "BaTe", "space_group": "Fm-3m", "share_of_atoms": 0.25, "formation_energy_eV_per_atom": -2.114, "structure_is_from": "the Materials Project"}], "energy_above_that_mixture_meV_per_atom": 51}, "structure": {"cell": {"a": 8.17, "b": 5.001, "c": 8.676, "beta": 110.68}, "sites": [["Ba", "2m", 0.2409, 0, 0.7575], ["Ba", "2n", 0.2411, 0.5, 0.2396], ["Sn", "1a", 0, 0, 0], ["Te", "1f", 0, 0.5, 0.5], ["Br", "1e", 0.5, 0.5, 0], ["Br", "1g", 0.5, 0, 0.5]], "relaxed_in": "r²SCAN+rVV10", "before_relaxation": {"source": "a calculated one from the Alexandria database", "space_group": "P2/m", "cell": {"a": 8.478, "b": 5.02, "c": 8.745, "beta": 110.1}, "sites": [["Ba", "2m", 0.2337, 0, 0.7563], ["Ba", "2n", 0.2356, 0.5, 0.2378], ["Sn", "1a", 0, 0, 0], ["Te", "1f", 0, 0.5, 0.5], ["Br", "1e", 0.5, 0.5, 0], ["Br", "1g", 0.5, 0, 0.5]]}}, "notes_on_the_results": {"notes": ["The states at the Fermi level are averaged over about 0.1 eV. Its bands overlap so little that this average may be what gives it most of them, so they and the Sommerfeld coefficient are only rough.", "Through its 2 Te and 3 Br, Ba1 shares edges with 8 Ba, and corners with 9 Ba (Ba–Te/Br–Ba 85 to 180°). Through its 1 Te and 3 Br, Ba2 shares edges with 5 Ba, and corners with 10 Ba (Ba–Te/Br–Ba 85 to 180°). That count leaves out Sn.", "The formation energy is relative to bcc Ba, grey Sn, trigonal Te and solid Br₂.", "No lower state came from starting with parallel or opposed spins.", "It has no gap, as the valence and conduction bands overlap, by at least 0.10 eV.", "With spin–orbit coupling it has no gap, as the valence and conduction bands overlap by at least 0.08 eV. Without it there is none, as they overlap by at least 0.10 eV. The two overlaps come from different k-points, so a change in them needn't all be the coupling's.", "Its bands, in r²SCAN+rVV10, touch or overlap only slightly, and that functional can close a real gap."], "on_the_method": {"known_error": "On compounds with a large volume per atom in our tests, it missed measured formation enthalpies by 0.06 eV per atom and volumes by 1.7% on average. Its competing phases and elements may have used any of our builds. Put on one zero, their energies agreed within 0.13 meV per atom in nine of ten, but about one magnetic run in fifty ended in another state."}}, "run_times": {"relaxation_and_ground_state": ["The learned potential PET-MAD, first guess at the structure, which DFT may not use (8 atoms): 11 s on 4 vCPUs (Intel Xeon).", "r²SCAN+rVV10 single point, 4 runs (8 atoms): from 18 s (96 k-points, light settings) to 29 s (32 k-points, spin-polarised) on 4 vCPUs (Intel Xeon), summing to 90 s.", "r²SCAN+rVV10 single point, 6 runs (spin-polarised, light settings): from 11 s (8 atoms, 96 k-points) to 16 s (16 atoms, 48 k-points) on 16 vCPUs (Intel Xeon), summing to 84 s.", "r²SCAN+rVV10 relaxation, 2 runs (8 atoms): 20 s (120 k-points, 8 steps) and 29 s (270 k-points, 4 steps) on 16 vCPUs (Intel Xeon).", "r²SCAN+rVV10 single point with band energies, 3 runs (8 atoms, 140 k-points): from 10 s (bands at 11 k-points) to 22 s (bands at 216 k-points) on 16 vCPUs (Intel Xeon), summing to 48 s.", "r²SCAN+rVV10 single point with density of states (8 atoms, 54 k-points, 432-point k-mesh for the density of states): 12 s on 16 vCPUs (Intel Xeon).", "r²SCAN+rVV10+SOC single point with density of states (8 atoms, 54 k-points, 432-point k-mesh for the density of states): 59 s on 16 vCPUs (Intel Xeon).", "r²SCAN+rVV10+SOC single point with band energies (8 atoms, 54 k-points, bands at 14 k-points): 20 s on 16 vCPUs (Intel Xeon).", "Together these used 79 vCPU-minutes."]}}